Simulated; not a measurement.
{"formula": "LaIn(AsO4)2", "space_group": "I-4", "property": "phonon spectrum", "method": {"name": "harmonic phonons by finite displacements in r²SCAN", "program": "The DFT code for the forces and phonopy 4.13 for the interpolation, with our own scripts for the force constants and sums", "known_error": "In our tests of r²SCAN on insulators without moments, the highest optical frequency at Γ, without any longitudinal shift, was typically 1.3% from the measured one (91 crystals) and the entropy at 298 K 1.2% (62), with nine in ten within about 6 and 4%, but one soft polar mode was 30% too low."}, "notes": ["The force constants are from frozen waves at 4 distinct wavevectors, on a superlattice that is at least 10 Å across.", "The LO–TO splitting is from Born charges and ε∞ found by perturbation theory with r²SCAN.", "The optical frequencies at Γ are without the shift of the longitudinal modes.", "The sums over the modes are given whether or not the crystal survives to each temperature, and leave out anharmonicity and thermal expansion.", "An instability between the calculated wavevectors could be missed, as could a weak one to a uniform strain.", "The Debye temperature is that of a Debye spectrum with the same mean frequency, and can lie far from the usual one, which rests on the sound waves.", "The dispersion's lines are in the reciprocal axes of the conventional cell, and run from Γ up to the wave that doubles the primitive cell. A point with * is interpolated, which is least sure for the lowest branches, and can make a real mode imaginary. At ζ = 0 the longitudinal modes have their shift for that direction.", "Wavevectors q are in the reciprocal axes of the conventional cell.", "The remaining notes are on the crystal's structure and ground state.", "The gap in r²SCAN is typically 20 to 30% too narrow, by our tests."], "structure": {"cell": {"a": 5.015, "c": 11.577}, "sites": [["La", "2a", 0, 0, 0], ["In", "2c", 0, 0.5, 0.25], ["As", "2b", 0, 0, 0.5], ["As", "2d", 0, 0.5, 0.75], ["O", "8g", 0.1339, 0.2489, 0.4194], ["O", "8g", 0.1581, 0.7505, 0.8223]], "relaxed_in": "r²SCAN", "starting_structure": "a calculated one from the Alexandria database"}, "values": {"has_imaginary_modes": false, "highest_frequency_cm-1": 868, "optical_frequencies_at_gamma_cm-1": [108, 112, 112, 117, 117, 134, 195, 195, 213, 237, 248, 248, 281, 301, 309, 309, 351, 382, 402, 402, 438, 438, 454, 491, 496, 722, 754, 754, 776, 776, 780, 801, 813], "highest_longitudinal_frequency_at_gamma_cm-1": 868, "frequencies_at_zone_boundary_cm-1": {"q = (0, 0, 1)": [53, 53, 88, 88, 117, 120, 127, 127, 157, 176, 185, 185, 232, 232, 257, 257, 307, 307, 358, 376, 395, 407, 407, 435, 442, 442, 505, 529, 758, 758, 774, 774, 779, 798, 812, 815], "q = (1/2, 1/2, 0)": [68, 77, 87, 99, 105, 119, 129, 170, 178, 196, 204, 205, 214, 227, 270, 281, 290, 312, 318, 347, 364, 389, 431, 438, 450, 453, 477, 504, 729, 750, 770, 774, 806, 809, 813, 817], "q = (1/2, 0, 1/2)": [70, 84, 99, 108, 116, 128, 142, 156, 172, 188, 200, 205, 216, 234, 243, 266, 285, 317, 331, 351, 389, 395, 411, 450, 452, 468, 476, 500, 732, 744, 760, 769, 791, 805, 813, 860]}, "dispersion_cm-1": {"(ζ, 0, 0)": {"ζ = 0": [0, 0, 0, 108, 112, 114, 117, 134, 151, 195, 213, 222, 237, 248, 259, 281, 301, 309, 315, 351, 382, 402, 436, 439, 454, 466, 491, 496, 722, 754, 771, 776, 780, 801, 813, 868], "ζ = 1/2*": [72, 83, 96, 108, 118, 127, 135, 157, 182, 191, 197, 204, 215, 235, 244, 265, 281, 311, 339, 350, 389, 398, 409, 449, 452, 469, 475, 501, 732, 744, 760, 768, 791, 806, 813, 859], "ζ = 1": [53, 53, 88, 88, 117, 120, 127, 127, 157, 176, 185, 185, 232, 232, 257, 257, 307, 307, 358, 376, 395, 407, 407, 435, 442, 442, 505, 529, 758, 758, 774, 774, 779, 798, 812, 815]}, "(ζ, ζ, 0)": {"ζ = 0": [0, 0, 0, 108, 112, 114, 117, 134, 151, 195, 213, 222, 237, 248, 259, 281, 301, 309, 315, 351, 382, 402, 436, 439, 454, 466, 491, 496, 722, 754, 771, 776, 780, 801, 813, 868], "ζ = 1/4*": [44, 53, 99, 117, 122, 126, 138, 149, 174, 182, 192, 208, 235, 236, 258, 266, 286, 314, 330, 353, 363, 410, 424, 440, 451, 466, 480, 497, 730, 754, 765, 775, 780, 808, 813, 854], "ζ = 1/2": [68, 77, 87, 99, 105, 119, 129, 170, 178, 196, 204, 205, 214, 227, 270, 281, 290, 312, 318, 347, 364, 389, 431, 438, 450, 453, 477, 504, 729, 750, 770, 774, 806, 809, 813, 817]}, "(0, 0, ζ)": {"ζ = 0": [0, 0, 0, 112, 112, 117, 117, 129, 157, 195, 195, 216, 237, 248, 248, 281, 309, 309, 351, 353, 385, 402, 402, 439, 439, 464, 491, 539, 754, 754, 766, 776, 776, 801, 813, 819], "ζ = 1/2*": [32, 32, 73, 103, 103, 123, 123, 132, 148, 188, 188, 202, 242, 242, 244, 273, 307, 307, 351, 373, 383, 404, 404, 440, 440, 451, 498, 535, 756, 756, 771, 776, 776, 802, 812, 817], "ζ = 1": [53, 53, 88, 88, 117, 120, 127, 127, 157, 176, 185, 185, 232, 232, 257, 257, 307, 307, 358, 376, 395, 407, 407, 435, 442, 442, 505, 529, 758, 758, 774, 774, 779, 798, 812, 815]}}, "density_of_states": {"bin_width_cm-1": 50, "percent_of_modes": [1, 8, 12, 10, 9, 7, 7, 6, 9, 7, 2, 0, 0, 0, 4, 10, 8, 1]}, "mean_frequency_cm-1": 380, "mean_frequency_by_element_cm-1": {"La": 149, "In": 123, "As": 322, "O": 456}, "debye_temperature_of_the_mean_frequency_K": 729, "widest_gap_cm-1": 183, "branch_groups": [{"branches": 28, "range_cm-1": [0, 539], "kinetic_energy_percent": {"O": 61, "As": 17, "In": 11, "La": 11}}, {"branches": 8, "range_cm-1": [722, 868], "kinetic_energy_percent": {"O": 86, "As": 14}}], "zero_point_energy_meV_per_atom": 70.7, "vibrational_free_energy_meV_per_atom": {"50 K": 70, "100 K": 69, "200 K": 59, "298 K": 42, "600 K": -45, "1000 K": -215}, "vibrational_entropy_J_per_K_mol_atoms": {"50 K": 1.5, "100 K": 5.4, "200 K": 13.3, "298 K": 19.9, "600 K": 34.6, "1000 K": 46.6}, "isochoric_heat_capacity_J_per_K_mol_atoms": {"50 K": 3.3, "100 K": 8.2, "200 K": 14.8, "298 K": 18.5, "600 K": 22.8, "1000 K": 24.1}, "isochoric_specific_heat_at_298_K_J_per_g_K": 0.417, "mean_on_site_force_constant_N_per_m": {"La": 237, "In": 131, "As": 719, "O": 247}, "rms_displacement_along_one_axis_at_298_K_Å": {"La": 0.074, "In": 0.087, "As": 0.074, "O": 0.095}, "rms_displacement_along_one_axis_at_0_K_Å": {"La": 0.032, "In": 0.038, "As": 0.035, "O": 0.058}, "rms_displacement_by_axis_at_298_K_Å": {"La": {"c": 0.074, "perpendicular to c": 0.073}, "In": {"c": 0.097, "perpendicular to c": 0.082}, "As": {"c": 0.088, "perpendicular to c": 0.065}, "O": {"c": 0.103, "perpendicular to c": 0.09}}}, "ground_state": {"method": "r²SCAN", "program": "dft", "energy_above_hull_meV_per_atom": 67, "magnetic_order": "none"}, "notes_on_the_results": {"notes": ["The zone's boundary is listed only where a wave doubles the cell. The softest mode there has 41% of its kinetic energy on In, 25% on O, 20% on As and 14% on La, and moves the atoms mostly perpendicular to c. In moves furthest."]}, "run_times": {"this_property": ["r²SCAN single point, 21 runs (12 atoms, 128 k-points): 8 to 13 s each on 4 vCPUs (AMD EPYC), summing to 4.2 min.", "r²SCAN single point, 64 runs (24 atoms, 64 k-points): 10 to 21 s each on 16 vCPUs, summing to 14 min.", "r²SCAN DFPT permittivity and Born charges with their ground state (12 atoms, 128 k-points, further k-points of its own for the field's response): 15 s on 16 vCPUs (AMD EPYC).", "phonopy, phonon spectrum and thermal properties from given force constants (12 atoms): 16 s on 4 vCPUs (Intel Xeon).", "phonopy, phonon density of states from given force constants (12 atoms): 9 s on 4 vCPUs (Intel Xeon).", "phonopy, phonon dispersion from given force constants (12 atoms): 2 s on 4 vCPUs (Intel Xeon).", "Together these used 4.0 vCPU-hours."]}}